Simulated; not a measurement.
{"reaction": "Si(OMe)3(O2CH) → Si(OMe)3 + O2CH", "what": "Loss of O2CH from (formato)trimethoxysilane as a radical, in the gas", "ligands": {"OMe": "methoxo", "O2CH": "formato"}, "about": "Each species is calculated as one uncharged molecule in vacuum, in its lowest form found, whatever its form in a real solid, liquid or vapour. Molecules are chosen to fill series, and some have never been made.", "series": ["Loss of X from Si(OMe)3X as a radical, in the gas", "Loss of O2CH from Si(O2CH)Z3 as a radical, in the gas"], "method": {"program": "The DFT code, in Gaussian basis sets, with all electrons and scalar relativity (X2C).", "structures": "Shapes, conformers and spins were searched with the learned potential OrbMol-v2. The lowest few of each spin were then relaxed in PBE0-D3(BJ), which also gave the harmonic vibrations. That used x2c-TZVPPall on C and H, and the energies' basis on other atoms.", "energies": "Single points on those structures, each with a search for lower electronic states, in x2c-TZVPPall (quadruple zeta from K on) with added diffuse functions, and with no counterpoise correction. Open shells are unrestricted, and so is a singlet where that lowers it. Each species has the spin that is lowest in ωB97M-V, which is the main method. ωB97M(2) is a double hybrid.", "CCSD(T)": "On restricted Hartree–Fock orbitals, in x2c-TZVPPall, plus MP2's change on going to x2c-QZVPPall with added diffuse functions. Hf to Hg instead have cc-pwCVTZ-PP and cc-pwCVQZ-PP, with core potentials. The valence is correlated, with any shells just under it, and the rest is frozen. It isn't extrapolated to a complete basis. Where CCSD(T)'s reference wasn't Hartree–Fock's lowest determinant, both runs of MP2 kept that reference, by maximum overlap. ", "thermal_terms": "An ideal gas at 1 bar, of rigid rotors with PBE0-D3(BJ)'s unscaled harmonic vibrations. The entropy of modes under about 100 cm⁻¹ is damped by Grimme's formula. Only one conformer counts, so entropies and free energies of floppy molecules are rough. All the methods share these terms, and the spin–orbit shift.", "charges_and_bond_orders": "Intrinsic charges and spin populations come from the DFT code's own form of intrinsic atomic orbitals, and bond orders are Wiberg–Mayer indices in similar orbitals.", "spin_orbit_coupling": "Only degenerate radicals' first-order lowering is counted, from their PBE0 orbitals, or for a free atom from the DFT code's built-in PBE atom."}, "check_against_measurements": "This reaction counts as unchecked, as the check had too few cases like it. On 36 measured main-group bond enthalpies (nearly all to H, halogens or alkyls, and none of them to Ga or In), ωB97M-V is off by a mean of 10 kJ/mol (3.1%), and passes the marks that were set beforehand.", "check_of_the_search": "Of 139 random reactions that were searched again, with 2.5 times the effort and other random starts, 0 of 263 species and 2 of 32 saddles came out over 4 kJ/mol lower. The largest fall in a barrier was 41 kJ/mol (13%). The reaction enthalpies moved by a mean of 0.1 kJ/mol (0.04%). That leaves out 1 whose repeat hadn't ended.", "doubts": ["Some of these results are doubtful; see the notes after them."], "products_less_reactants": {"enthalpy_at_298_K_kJ_per_mol": {"ωB97M-V": 544.5, "PBE0-D3(BJ)": 499.9, "r²SCAN-D4": 478.4, "ωB97M(2)": 535.9, "CCSD(T)": 542.5}, "agreement": "The 5 values agree on its sign. They span 66 kJ/mol, or 12% of ωB97M-V's.", "its_parts_kJ_per_mol": {"ωB97M-V electronic energy": 566.4, "spin–orbit shift": 0.0, "PBE0-D3(BJ) zero-point energy": -24.7, "heating to 298 K": 2.9}, "PBE0-D3(BJ)_entropy_at_298_K_J_per_mol_K": 180, "ωB97M-V_Gibbs_energy_at_1_bar_kJ_per_mol": {"298 K": 491, "500 K": 454, "700 K": 416}, "D3(BJ)_dispersion's_part_of_PBE0's_value_kJ_per_mol": 11.9}, "the_broken_bond_in_PBE0-D3(BJ)": {"ligand": "O2CH", "binds": "by 1 of its 2 possible donor atoms", "distances_Å": {"Si–O": [1.679, 2.972]}, "sum_of_those_bonds'_orders": 0.67, "relaxed_force_constant_N_per_m": 364, "ligand's_intrinsic_charge_e": -0.51, "ligand's_Bader_charge_e": -0.84, "electronic_energy_to_part_the_unrelaxed_fragments_kJ_per_mol": 542, "their_relaxation_afterwards_kJ_per_mol": {"the rest": -8, "the ligand": -12}}, "ceilings_on_the_rate": {"method": "A rough ceiling, as no path was searched: the equilibrium constant, times the rate at which the two products would rejoin if every collision of hard spheres 5 Å across did so, and at most kT/h. A barrier to rejoining, a change of spin or the need to line up makes the real rate lower, perhaps by powers of ten. It's the forward rate alone, in the high-pressure limit, so a small molecule at a reactor's pressure can be far slower, and a surface far faster. The rates aren't checked against measurements, and an error of 10 kJ/mol changes one 8-fold at 300 °C. The methods share their entropies, whose error can be tenfold too, and isn't in the spread.", "200 °C": {"log10_of_the_rate_per_s": {"ωB97M-V": -40.8, "PBE0-D3(BJ)": -35.9, "r²SCAN-D4": -33.5, "ωB97M(2)": -39.8, "CCSD(T)": -40.6}, "spread_across_methods_in_powers_of_ten": 7.3, "in_ωB97M-V": {"set_by": "the products' parting", "ΔH_kJ_per_mol": 544, "log10_of_the_prefactor_of_exp(−ΔH/RT)_per_s": 19.3}}, "300 °C": {"log10_of_the_rate_per_s": {"ωB97M-V": -30.3, "PBE0-D3(BJ)": -26.2, "r²SCAN-D4": -24.3, "ωB97M(2)": -29.5, "CCSD(T)": -30.1}, "spread_across_methods_in_powers_of_ten": 6.0, "in_ωB97M-V": {"set_by": "the products' parting", "ΔH_kJ_per_mol": 544, "log10_of_the_prefactor_of_exp(−ΔH/RT)_per_s": 19.2}}, "400 °C": {"log10_of_the_rate_per_s": {"ωB97M-V": -23.0, "PBE0-D3(BJ)": -19.5, "r²SCAN-D4": -17.8, "ωB97M(2)": -22.3, "CCSD(T)": -22.8}, "spread_across_methods_in_powers_of_ten": 5.1, "in_ωB97M-V": {"set_by": "the products' parting", "ΔH_kJ_per_mol": 543, "log10_of_the_prefactor_of_exp(−ΔH/RT)_per_s": 19.2}}}, "species": [{"species": "Si(OMe)3(O2CH)", "name": "(formato)trimethoxysilane", "formula": "C4H10O5Si", "spin": "singlet", "starts_relaxed": {"by the learned potential": 40, "by DFT, until clearly higher": 4}, "in_PBE0-D3(BJ)": {"bonds_to_the_centre": [{"ligand": "OMe", "count": 2, "distances_Å": {"Si–O": 1.608}, "bond_order": 0.81, "relaxed_force_constant_N_per_m": 529, "ligand's_intrinsic_charge_e": -0.43}, {"ligand": "OMe", "count": 1, "distances_Å": {"Si–O": 1.62}, "bond_order": 0.78, "relaxed_force_constant_N_per_m": 498, "ligand's_intrinsic_charge_e": -0.45}, {"ligand": "O2CH", "count": 1, "binds": "by 1 of its 2 possible donor atoms", "distances_Å": {"Si–O": [1.679, 2.972]}, "sum_of_those_bonds'_orders": 0.67, "relaxed_force_constant_N_per_m": 364, "ligand's_intrinsic_charge_e": -0.51}], "angles_degrees": {"O–Si–O": [100, 108, 110, 114]}, "centre's_charge_e": {"intrinsic": 1.83, "Bader": 3.27}, "dipole_moment_D": 1.74, "highest_filled_level_eV": -8.36, "orbital_gap_eV": 8.05, "zero_point_energy_kJ_per_mol": 403.8, "entropy_at_298_K_J_per_mol_K": 494, "strongest_harmonic_infrared_bands_[cm⁻¹,km/mol]": [[802, 161], [1156, 610], [1220, 480], [1266, 260], [1811, 318]], "atoms_Å": "Si 0.000 0.000 0.000; C -2.378 1.028 -0.798; O -0.972 1.104 -0.650; H -2.873 1.249 0.148; H -2.684 0.034 -1.131; H -2.672 1.764 -1.546; C 1.844 0.294 -1.904; O 1.509 0.221 -0.534; H 2.916 0.471 -1.978; H 1.606 -0.640 -2.422; H 1.314 1.114 -2.394; C -0.149 -2.676 0.248; O -0.605 -1.468 -0.319; H -0.436 -2.744 1.301; H -0.614 -3.500 -0.291; H 0.937 -2.773 0.170; O 0.251 0.181 1.651; C -0.736 0.182 2.538; O -1.902 0.077 2.283; H -0.343 0.292 3.558"}}, {"species": "Si(OMe)3", "name": "trimethoxosilicon", "formula": "C3H9O3Si", "spin": "doublet", "⟨S²⟩_in_ωB97M-V": 0.751, "starts_relaxed": {"by the learned potential": 32, "by DFT, until clearly higher": 2}, "in_PBE0-D3(BJ)": {"bonds_to_the_centre": [{"ligand": "OMe", "count": 3, "distances_Å": {"Si–O": 1.635}, "bond_order": 0.82, "relaxed_force_constant_N_per_m": 456, "ligand's_intrinsic_charge_e": -0.45}], "angles_degrees": {"O–Si–O": [108]}, "centre's_charge_e": {"intrinsic": 1.34, "Bader": 2.45}, "centre's_intrinsic_spin_population": 0.73, "dipole_moment_D": 0.55, "highest_filled_level_eV": -5.62, "orbital_gap_eV": 3.81, "zero_point_energy_kJ_per_mol": 335.6, "entropy_at_298_K_J_per_mol_K": 427, "strongest_harmonic_infrared_bands_[cm⁻¹,km/mol]": [[823, 181], [1141, 726], [1209, 246], [3029, 204], [3098, 80]], "atoms_Å": "Si 0.000 0.000 0.000; C 1.445 -1.307 1.879; O 1.193 -0.985 0.527; H 1.682 -0.411 2.458; H 2.299 -1.983 1.908; H 0.588 -1.808 2.337; C 0.248 -0.805 -2.572; O 0.193 0.224 -1.608; H 0.373 -0.341 -3.551; H 1.093 -1.473 -2.386; H -0.674 -1.394 -2.581; C -0.594 2.602 0.453; O 0.165 1.447 0.743; H -0.453 2.915 -0.584; H -1.661 2.433 0.629; H -0.255 3.400 1.113"}}, {"species": "O2CH", "name": "the neutral radical of the formato ligand", "formula": "CHO2", "smiles": "[O]C=O", "spin": "doublet", "⟨S²⟩_in_ωB97M-V": 0.756}], "notes_on_the_results": {"doubts": ["CCSD(T) is unsure for O2CH, whose T1 diagnostic is 0.050.", "The DFT code warned of O2CH in CCSD(T) (other roots, reference not lowest), so that method's value is less sure."]}, "run_times": ["search over shapes, conformers and spins, with the learned potential OrbMol-v2, 3 runs (4 to 20 atoms): 10 to 134 s each on 4 vCPUs (AMD EPYC).", "PBE0-D3(BJ) relaxations and vibrations, in the DFT code, 2 runs (16 to 20 atoms): 60 to 307 s each on 8 vCPUs (AMD EPYC).", "single points in four functionals, with PBE0's charges and bond orders, in the DFT code, 2 runs (16 to 20 atoms): 38 to 116 s each on 8 vCPUs (AMD EPYC).", "PBE0-D3(BJ) relaxations and vibrations, in the DFT code (4 atoms): 54 s on 4 vCPUs (AMD EPYC).", "single points in four functionals, with PBE0's charges and bond orders, in the DFT code (4 atoms): 21 s on 4 vCPUs (AMD EPYC).", "CCSD(T) in a triple-zeta basis, and MP2 in a quadruple-zeta one, in the DFT code (20 atoms): 456 s on 32 vCPUs (AMD EPYC).", "CCSD(T) in a triple-zeta basis, and MP2 in a quadruple-zeta one, in the DFT code (16 atoms): 532 s on 16 vCPUs (AMD EPYC).", "CCSD(T) in a triple-zeta basis, and MP2 in a quadruple-zeta one, in the DFT code, 2 runs (4 atoms): 28 to 47 s each on 4 vCPUs (AMD EPYC, Intel Xeon).", "PBE0-D3(BJ) single points of the two unrelaxed fragments, in the DFT code (16 atoms): 12 s on 4 vCPUs (AMD EPYC)."]}